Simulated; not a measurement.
{"material": "amorphous Al₅₅Si₄₅ oxynitride with 42% N", "nominal_atomic_percent": {"Al": 22.67, "N": 24.68, "O": 34.09, "Si": 18.55}, "how_its_cells_were_made": "The learned potential PET-MAD-S 1.6 cooled 6 melts of about 99 atoms (starting temperature 3600 to 4300 K) at 78 to 94 K/ps, with its pressure corrected to DFT's, to 45% of their starting temperature, and then to 300 K in a few ps. VASP, in r²SCAN+rVV10 without spin, then relaxed each glass's atoms and volume at 0 K. Springs kept the hot anions from pairing. So fast a quench leaves more disorder than a real glass has, and the composition may really crystallise or unmix.", "cell": "Number 4 of 6. One cell's values scatter about the glass's.", "atoms_in_the_cell": {"Al": 22, "N": 24, "O": 33, "Si": 18}, "structure": {"method": "A learned potential's quench, last relaxed in r²SCAN+rVV10 by our DFT code.", "cubic_cell_side_angstrom": 10.342, "positions_angstrom": {"Al": [[0.06, 7.49, 0.51], [7.13, 2.94, 10.06], [5.58, 5.69, 0.05], [2.95, 7.63, 9.8], [3.69, 9.29, 7.3], [9.12, 4.74, 7.92], [2.03, 3.87, 1.15], [7.74, 4.49, 2.43], [7.23, 7.45, 1.59], [3.52, 8.44, 4.41], [4.77, 0.88, 5.0], [9.88, 10.19, 9.66], [1.78, 5.35, 4.1], [5.07, 3.53, 4.03], [3.96, 3.16, 9.63], [9.52, 4.26, 0.52], [0.84, 3.86, 6.38], [9.16, 9.64, 2.29], [6.29, 1.7, 2.3], [0.88, 2.32, 9.26], [5.99, 3.04, 7.05], [0.99, 8.08, 5.23]], "N": [[4.12, 6.63, 0.58], [2.76, 1.81, 8.99], [2.17, 6.59, 8.45], [4.68, 1.62, 3.24], [3.92, 0.58, 6.59], [8.05, 5.68, 3.86], [10.06, 8.79, 6.35], [10.09, 8.44, 9.31], [2.86, 7.95, 6.12], [7.46, 9.4, 5.16], [6.61, 8.67, 0.18], [3.16, 9.27, 9.07], [1.94, 1.5, 3.25], [4.94, 9.5, 4.48], [0.5, 6.71, 4.08], [7.12, 10.24, 2.51], [0.67, 4.05, 8.22], [6.44, 6.99, 5.96], [9.79, 10.27, 3.96], [6.29, 1.41, 0.42], [6.37, 7.63, 3.18], [9.09, 7.7, 1.92], [7.82, 8.59, 7.84], [2.0, 2.43, 6.21]], "O": [[5.63, 2.46, 5.45], [0.58, 3.13, 0.52], [8.43, 4.16, 9.38], [0.79, 3.79, 4.48], [9.22, 3.41, 6.69], [5.49, 8.83, 7.62], [1.04, 0.59, 10.04], [2.66, 4.45, 9.92], [3.27, 7.05, 3.35], [9.67, 1.48, 8.65], [5.41, 5.22, 4.36], [6.97, 5.75, 1.13], [8.18, 3.24, 1.18], [7.21, 2.18, 8.04], [1.84, 7.54, 0.95], [9.59, 5.07, 2.11], [6.49, 3.34, 2.94], [9.39, 6.38, 7.54], [4.31, 5.75, 7.12], [8.82, 0.92, 6.27], [1.93, 9.29, 4.17], [2.15, 5.23, 2.23], [3.41, 2.8, 1.19], [0.27, 5.72, 10.22], [1.95, 5.39, 6.0], [3.27, 0.29, 1.09], [5.55, 3.96, 9.96], [3.23, 3.77, 4.11], [6.12, 6.61, 8.79], [4.39, 3.07, 7.78], [8.69, 0.03, 0.58], [6.73, 4.61, 7.19], [0.58, 9.78, 1.85]], "Si": [[6.54, 8.28, 8.9], [3.37, 1.47, 2.21], [2.65, 0.28, 9.89], [2.98, 6.65, 1.82], [6.42, 9.2, 3.75], [7.02, 10.26, 0.74], [6.8, 8.56, 6.45], [1.43, 5.26, 9.1], [2.84, 6.43, 6.91], [5.89, 5.96, 7.17], [3.22, 1.91, 7.29], [9.1, 9.9, 5.44], [6.56, 6.35, 4.32], [9.46, 6.39, 3.17], [1.01, 0.01, 3.29], [2.04, 2.69, 4.51], [8.72, 2.0, 7.4], [9.47, 7.99, 7.79]]}}, "density": {"method": "The volume that VASP's r²SCAN+rVV10 gave after the learned potential's quench.", "known_error": "It was 4% from the measured density (root mean square) in 45 oxide glasses and dense films.", "g_per_cm3": 2.95}, "thermal_conductivity": {"method": "Calculated by the harmonic theory of Allen and Feldman, in r²SCAN+rVV10 without spin, by our plane-wave PAW DFT code. That relaxed the cell's atoms again at its volume, to 0.003 eV/Å, and found its force constants by perturbation theory, at 500 eV and Γ. They were interpolated to 4×4×4 wavevectors, with the long-ranged forces of the Born charges. A mode's diffusivity sums its couplings to the others by the heat flux, and we gave that sum's delta function a Gaussian's standard deviation of 1.7 meV, which is four spacings of the lower half of the modes. The modes have Bose–Einstein statistics, and the structure is frozen at every temperature. Anharmonicity, the long free paths of sound waves, any electrons' heat and a film's interfaces are left out.", "known_error": "It usually reads low, and it failed its check on films. For about 55 bulk oxide glasses at room temperature, it gave a median 0.8 of the measured value, and 0.65 to 1.1 for eight in ten. About a quarter of those were measured as diffusivities, which we multiplied by our own heat capacities. For 19 oxide and nitride films the median was 0.8 too, but that range was 0.5 to 1.6, and it predicted the changes between one laboratory's films no better than assuming none. In–Zn and In–Ga–Zn oxides read 0.45 to 0.75, and no oxide of Hf or Zr could be checked. Other temperatures are nearly unchecked, and the cold values can be much lower still, as Si₃N₄'s was at 100 K.", "cautions": ["Some of these results are doubtful; see the notes after them."], "at_300_k_w_per_m_k": 1.32, "along_x_y_and_z_at_300_k_w_per_m_k": [1.17, 1.35, 1.45], "by_temperature_w_per_m_k": {"100 K": 0.502, "150 K": 0.802, "200 K": 1.03, "250 K": 1.2, "300 K": 1.32, "400 K": 1.48, "500 K": 1.58, "600 K": 1.64}, "notes_on_the_results": {"cautions": ["In this cell, halving or doubling the Gaussian changes the value at 100 K by 12%."]}}, "dielectric_response": {"method": "Perturbation theory in r²SCAN+rVV10 by our DFT code, on a shifted 2×2×2 mesh, with the ions' part from the harmonic modes at Γ. One soft mode can dominate that part in a cell.", "known_error": "These weren't themselves checked against measurements. In 356 oxide cells both constants were a median 2% above those of a method in VASP, whose static constant erred by about 25% against measured oxides. That one was 1.6 to 1.8 times too high for five of nine films with much La or Zr, and only 0.4 to 0.6 of the four highest measured constants, those of Nb₂O₅, SrTa₂O₆, LaLuO₃ and a bismuth borate.", "electronic_dielectric_constant": 3.21, "static_dielectric_constant": 7.45, "mean_born_charges_e": {"Al": 2.79, "N": -2.23, "O": -1.92, "Si": 3.1}}, "run_times": ["r²SCAN+rVV10 relaxation, perturbation theory with a field and Allen–Feldman sums in our DFT code (97 atoms): 345 s on 16 vCPUs (AMD EPYC)."]}